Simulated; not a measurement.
{"formula": "C8H4N16O2", "space_group": "P2_1/c", "property": "spin–orbit splittings at the band edges", "method": {"name": "r²SCAN with spin–orbit coupling", "program": "dft", "known_error": "In our tests on 11 semiconductors with no atom heavier than tellurium, r²SCAN's split-off energies were typically 5% under the measured ones (in Carrier and Wei, arXiv:cond-mat/0403409), while its gaps are usually too narrow, and its spin splittings have had only one test against measurement (Sakano et al., arXiv:1205.3005)."}, "notes": ["The bands, and so the gap, were made self-consistent with spin–orbit coupling, with no atom moved.", "The crystal has an inversion, which with time reversal keeps every level twofold, so no band's spins are split.", "Coordinates of k are in the reciprocal axes of the conventional cell."], "caution": "The crystal's structure or ground state is in some doubt; see the notes after the results.", "structure": {"cell": {"a": 8.643, "b": 6.685, "c": 11.298, "beta": 91.01}, "sites": [["C", "4e", 0.0094, 0.2209, 0.406], ["C", "4e", 0.1793, 0.7134, 0.2692], ["C", "4e", 0.4331, 0.6865, 0.3649], ["C", "4e", 0.4447, 0.2196, 0.5667], ["H", "4e", 0.0857, 0.2344, 0.4826], ["H", "4e", 0.2407, 0.6716, 0.9293], ["O", "4e", 0.3546, 0.0274, 0.1544], ["N", "4e", 0.0639, 0.2267, 0.8006], ["N", "4e", 0.0326, 0.7294, 0.7902], ["N", "4e", 0.1307, 0.643, 0.0777], ["N", "4e", 0.228, 0.6333, 0.1675], ["N", "4e", 0.2816, 0.7549, 0.8599], ["N", "4e", 0.3176, 0.1767, 0.0799], ["N", "4e", 0.4368, 0.0474, 0.5], ["N", "4e", 0.4901, 0.5306, 0.3108]], "relaxed_in": "r²SCAN+rVV10", "starting_structure": "a measured one from the Crystallography Open Database"}, "values": {"r²SCAN_gap_without_the_coupling_eV": 1.58, "r²SCAN_gap_with_the_coupling_eV": 1.58, "valence_top_at": "zone-boundary point k = (0.5, 0, 0)", "conduction_bottom_at": "zone-boundary point k = (0.5, 0, 0)", "valence_spin_splitting_meV": 0, "valence_spin_splitting_coefficient_α_eV_Å": 0, "conduction_spin_splitting_meV": 0, "conduction_spin_splitting_coefficient_α_eV_Å": 0}, "ground_state": {"method": "r²SCAN+rVV10", "program": "dft", "energy_above_hull_meV_per_atom": 601, "magnetic_order": "none"}, "notes_on_the_results": {"notes": ["Without the coupling, neither edge is a threefold level that lies clear of the other bands, so no split-off energy is given.", "The remaining notes are on the crystal's structure and ground state.", "The crystal's relaxation moved far from the starting structure.", "Its volume ends 8% smaller than in the measured structure from which it began. The calculation leaves out thermal and zero-point expansion.", "In our tests on crystals of molecules, so narrow a gap in r²SCAN+rVV10 was typically 25 to 40% narrower than HSE06's, which may itself be too narrow."]}, "run_times": {"this_property": ["r²SCAN single point, 2 runs (60 atoms): 13 s (18 k-points) and 28 s (72 k-points) on 16 vCPUs (Intel Xeon).", "r²SCAN single point with band energies, 2 runs (60 atoms, 18 k-points): 30 s (bands at 5 k-points) and 35 s (bands at 47 k-points) on 16 vCPUs (Intel Xeon).", "r²SCAN+SOC single point with band energies (60 atoms, 18 k-points, with a search for the band edges over many further k-points): 55 s on 16 vCPUs (Intel Xeon).", "Together these used 43 vCPU-minutes."]}}